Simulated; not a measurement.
{"material": "amorphous GaScO₃ on monolayer WSe₂", "family": "amorphous insulators on monolayer channels", "design": {"channel": "WSe2", "host": "Ga", "guest": "Sc", "share": 0.5, "nitrogen": 0}, "what": "one cell of amorphous GaScO₃", "formula": "Ga23Sc23O69", "method": "Quenched from the melt with the learned potential PET-MAD, which also gave the vibrations, and relaxed with its cell in r²SCAN (our DFT code). The gap with vibrations is from one snapshot, so its difference from the gap at rest is noisy. A gap is at Γ. It passes over one filled level for every 20 anions, and up to as many empty ones that are spread over fewer than ten atoms. The optical permittivity is from r²SCAN in VASP.", "check_against_measurements": {"summary": "This method failed its check, against 20 barriers for holes by photoemission on MoS₂ and WS₂ of one or more layers. A change of insulator was 1.31 eV off (root mean square), where 0.5 was allowed and predicting no change gives 1.28. The values were 1.0 eV off, and the worst, one each of TiO₂ and ZnO, 2.5 eV. Three changes of channel on silica were 0.95 eV off, against 0.57. Six conduction edges by internal photoemission were from 0.4 eV too low to 1.4 eV too high. These figures are from before hydrogen was tethered to the anions in the melt. The channel's gap, which the barrier for electrons subtracts, is unchecked, as are the density, the permittivity and the bonds.", "properties": {}}, "caveats": ["By our own rule, a cell is partly crystallised if its cations' strongest Bragg peak is over half a perfect crystal's. Glassy ones have 0.15 to 0.4 of it, and some lie between.", "The hybrid's gaps of these glasses can miss those of real films by about 2 eV either way. Silica's is 9.9 eV against a measured 8.9 (Afanas'ev and Stesmans, 2000)."], "quench_ps": 14.7, "partly_crystallised": false, "density_g_cm3": 4.293, "optical_permittivity_zz": 3.71, "gap_ev": {"r2scan": 3.743, "hse06": 4.841, "dielectric_dependent_pbe0": 5.772, "dielectric_dependent_pbe0_with_vibrations": 5.585}, "cations": {"Ga": {"anions_around": 4.478, "median_bond_angstrom": 1.878}, "Sc": {"anions_around": 5.739, "median_bond_angstrom": 2.093}}, "largest_force_left_ev_angstrom": 0.015, "structure_from_learned_potential": {"lattice_angstrom": [[11.317, 0.0, 0.0], [0.0, 11.317, 0.0], [0.0, 0.0, 11.317]], "sites_fractional": [["O", 0.292, 0.8252, 0.357], ["O", 0.6648, 0.548, 0.7839], ["O", 0.2632, 0.6152, 0.5737], ["O", 0.0841, 0.9179, 0.2463], ["Ga", 0.316, 0.0477, 0.7864], ["Ga", 0.658, 0.5637, 0.5009], ["Ga", 0.9359, 0.8953, 0.1607], ["Ga", 0.7049, 0.1382, 0.6647], ["O", 0.1973, 0.3862, 0.4332], ["Sc", 0.7449, 0.3973, 0.7208], ["O", 0.3755, 0.8424, 0.5822], ["Sc", 0.2402, 0.538, 0.2109], ["Sc", 0.2157, 0.7817, 0.7048], ["O", 0.8649, 0.0394, 0.1754], ["Ga", 0.791, 0.6004, 0.8802], ["Sc", 0.8143, 0.9289, 0.8531], ["Ga", 0.5642, 0.6745, 0.7465], ["O", 0.7076, 0.07, 0.8104], ["O", 0.948, 0.3307, 0.4279], ["Ga", 0.1065, 0.7186, 0.0037], ["O", 0.2342, 0.1267, 0.3766], ["Ga", 0.9905, 0.4574, 0.0995], ["O", 0.0726, 0.3111, 0.8891], ["Ga", 0.1505, 0.5429, 0.4792], ["O", 0.5568, 0.4606, 0.4065], ["O", 0.0074, 0.8509, 0.0192], ["Ga", 0.1568, 0.7743, 0.2847], ["Sc", 0.3885, 0.4003, 0.4406], ["O", 0.6121, 0.2731, 0.7016], ["O", 0.1436, 0.4016, 0.1332], ["O", 0.3367, 0.0506, 0.1933], ["O", 0.194, 0.699, 0.1407], ["O", 0.5598, 0.3394, 0.9949], ["Ga", 0.4343, 0.3648, 0.0912], ["O", 0.8959, 0.5053, 0.7781], ["O", 0.7571, 0.3042, 0.8908], ["O", 0.7402, 0.6059, 0.3568], ["O", 0.1351, 0.879, 0.5612], ["O", 0.038, 0.1432, 0.5383], ["Sc", 0.0343, 0.9964, 0.643], ["Sc", 0.5249, 0.568, 0.2499], ["Sc", 0.5885, 0.2018, 0.8825], ["O", 0.436, 0.3015, 0.2488], ["Sc", 0.6927, 0.7848, 0.3184], ["O", 0.2797, 0.031, 0.9474], ["O", 0.3147, 0.0888, 0.6241], ["O", 0.9555, 0.0511, 0.8646], ["O", 0.4442, 0.9961, 0.4011], ["Sc", 0.8878, 0.4983, 0.4223], ["O", 0.7389, 0.9294, 0.011], ["Sc", 0.0811, 0.4915, 0.8291], ["Ga", 0.4975, 0.9168, 0.6647], ["Sc", 0.3896, 0.779, 0.9207], ["O", 0.6286, 0.8271, 0.6966], ["O", 0.7613, 0.4435, 0.5451], ["O", 0.429, 0.1698, 0.8123], ["O", 0.5627, 0.0551, 0.6045], ["O", 0.8555, 0.7701, 0.2235], ["Sc", 0.28, 0.9709, 0.4919], ["Ga", 0.3836, 0.1044, 0.0426], ["O", 0.8734, 0.9226, 0.6616], ["Sc", 0.6135, 0.3085, 0.3137], ["O", 0.7493, 0.2383, 0.1913], ["Ga", 0.8924, 0.2233, 0.5328], ["O", 0.6475, 0.6766, 0.1582], ["O", 0.8608, 0.2463, 0.6924], ["O", 0.3964, 0.5191, 0.1235], ["O", 0.0896, 0.6653, 0.7421], ["Sc", 0.4441, 0.2247, 0.64], ["O", 0.0436, 0.1843, 0.2791], ["O", 0.1592, 0.9678, 0.7661], ["O", 0.3212, 0.2589, 0.0345], ["Sc", 0.7271, 0.3697, 0.0591], ["Ga", 0.6081, 0.0431, 0.4416], ["O", 0.3937, 0.6629, 0.7688], ["O", 0.635, 0.4386, 0.1948], ["Ga", 0.1065, 0.2464, 0.4189], ["O", 0.4357, 0.8311, 0.0823], ["O", 0.3959, 0.3992, 0.6177], ["O", 0.6144, 0.9105, 0.2167], ["O", 0.5923, 0.127, 0.3012], ["Ga", 0.3354, 0.5245, 0.701], ["Ga", 0.9119, 0.1966, 0.1874], ["Sc", 0.1086, 0.9812, 0.9386], ["Ga", 0.4049, 0.1473, 0.3256], ["Ga", 0.7968, 0.6112, 0.1847], ["Ga", 0.7532, 0.8399, 0.5903], ["O", 0.922, 0.3081, 0.063], ["O", 0.003, 0.5509, 0.5428], ["O", 0.5658, 0.7324, 0.9053], ["Sc", 0.4338, 0.8825, 0.2522], ["Ga", 0.1587, 0.2732, 0.0252], ["O", 0.5451, 0.0999, 0.0336], ["O", 0.1085, 0.1195, 0.072], ["Sc", 0.614, 0.8121, 0.0509], ["O", 0.4612, 0.2375, 0.4588], ["O", 0.9139, 0.5066, 0.2339], ["O", 0.2427, 0.4637, 0.8113], ["O", 0.4112, 0.9115, 0.8006], ["O", 0.5352, 0.6353, 0.5791], ["Ga", 0.1597, 0.0719, 0.2278], ["Sc", 0.3971, 0.7006, 0.4703], ["O", 0.6976, 0.9045, 0.4511], ["O", 0.0416, 0.5702, 0.9869], ["O", 0.8416, 0.7429, 0.8262], ["Sc", 0.9277, 0.6543, 0.6766], ["O", 0.3555, 0.5588, 0.3495], ["O", 0.5164, 0.7356, 0.3412], ["Sc", 0.9166, 0.2256, 0.8709], ["Sc", 0.6809, 0.0599, 0.1473], ["O", 0.1216, 0.6239, 0.3398], ["O", 0.7908, 0.6862, 0.5632], ["O", 0.8045, 0.5374, 0.0292], ["O", 0.2101, 0.7883, 0.9016], ["O", 0.7499, 0.146, 0.5053]]}, "structure_after_r2scan": {"lattice_angstrom": [[11.205, -0.004, -0.171], [-0.004, 11.135, 0.115], [-0.171, 0.115, 11.604]], "sites_fractional": [["O", 0.2886, 0.8243, 0.3551], ["O", 0.6676, 0.5542, 0.7923], ["O", 0.2658, 0.6089, 0.566], ["O", 0.0779, 0.9188, 0.2356], ["Ga", 0.3064, 0.0565, 0.7822], ["Ga", 0.6613, 0.5649, 0.5023], ["Ga", 0.9069, 0.8925, 0.13], ["Ga", 0.713, 0.1299, 0.6752], ["O", 0.1957, 0.3828, 0.4269], ["Sc", 0.741, 0.398, 0.7254], ["O", 0.3801, 0.8343, 0.5712], ["Sc", 0.2417, 0.5387, 0.2075], ["Sc", 0.2339, 0.7592, 0.6984], ["O", 0.8589, 0.0441, 0.1689], ["Ga", 0.8068, 0.6024, 0.876], ["Sc", 0.8157, 0.9255, 0.8572], ["Ga", 0.5587, 0.6774, 0.7566], ["O", 0.6998, 0.0648, 0.8225], ["O", 0.9369, 0.3259, 0.4204], ["Ga", 0.1063, 0.7192, 0.9975], ["O", 0.2316, 0.1215, 0.3759], ["Ga", 0.9889, 0.4593, 0.0957], ["O", 0.0732, 0.3113, 0.8981], ["Ga", 0.1524, 0.5417, 0.4679], ["O", 0.5629, 0.457, 0.4063], ["O", 0.0086, 0.8504, 0.0134], ["Ga", 0.1542, 0.7768, 0.2719], ["Sc", 0.3905, 0.395, 0.436], ["O", 0.6139, 0.2682, 0.7065], ["O", 0.1445, 0.4016, 0.133], ["O", 0.3399, 0.0507, 0.198], ["O", 0.1965, 0.7018, 0.1333], ["O", 0.5579, 0.3337, 0.999], ["Ga", 0.4377, 0.3635, 0.0959], ["O", 0.9003, 0.4962, 0.7804], ["O", 0.7529, 0.3074, 0.8934], ["O", 0.7405, 0.6038, 0.3591], ["O", 0.1425, 0.8868, 0.5925], ["O", 0.034, 0.1464, 0.5341], ["Sc", 0.0343, 0.0099, 0.6498], ["Sc", 0.526, 0.5687, 0.252], ["Sc", 0.5864, 0.1995, 0.8837], ["O", 0.4334, 0.3021, 0.2528], ["Sc", 0.702, 0.7873, 0.3276], ["O", 0.2992, 0.9994, 0.9529], ["O", 0.3196, 0.0841, 0.6172], ["O", 0.9417, 0.0524, 0.8922], ["O", 0.4459, 0.9954, 0.4052], ["Sc", 0.8874, 0.4978, 0.4127], ["O", 0.7655, 0.8928, 0.0201], ["Sc", 0.0906, 0.4863, 0.8294], ["Ga", 0.4901, 0.9156, 0.6628], ["Sc", 0.3745, 0.8147, 0.9313], ["O", 0.625, 0.8264, 0.6991], ["O", 0.7719, 0.452, 0.5564], ["O", 0.425, 0.1683, 0.8094], ["O", 0.5661, 0.0527, 0.6109], ["O", 0.8593, 0.7685, 0.226], ["Sc", 0.2785, 0.9675, 0.4919], ["Ga", 0.3849, 0.0952, 0.0486], ["O", 0.858, 0.9551, 0.6679], ["Sc", 0.6173, 0.3097, 0.315], ["O", 0.748, 0.2455, 0.1954], ["Ga", 0.8867, 0.2296, 0.5375], ["O", 0.6458, 0.6751, 0.1598], ["O", 0.8613, 0.2394, 0.6972], ["O", 0.3961, 0.5185, 0.1249], ["O", 0.0957, 0.6476, 0.7309], ["Sc", 0.4486, 0.2177, 0.6366], ["O", 0.0456, 0.188, 0.2716], ["O", 0.1418, 0.0487, 0.783], ["O", 0.327, 0.2539, 0.034], ["Sc", 0.7242, 0.3752, 0.0585], ["Ga", 0.6074, 0.0502, 0.4509], ["O", 0.3907, 0.6556, 0.7602], ["O", 0.6292, 0.4378, 0.1919], ["Ga", 0.1013, 0.2434, 0.4134], ["O", 0.432, 0.8342, 0.0938], ["O", 0.3997, 0.3929, 0.6086], ["O", 0.6207, 0.909, 0.2183], ["O", 0.5943, 0.1269, 0.3051], ["Ga", 0.3392, 0.5123, 0.694], ["Ga", 0.9084, 0.2006, 0.1876], ["Sc", 0.1095, 0.9903, 0.9455], ["Ga", 0.4018, 0.146, 0.328], ["Ga", 0.7991, 0.617, 0.1794], ["Ga", 0.7516, 0.8483, 0.5985], ["O", 0.9177, 0.3096, 0.062], ["O", 0.0054, 0.55, 0.5294], ["O", 0.5465, 0.7548, 0.9054], ["Sc", 0.4366, 0.8825, 0.2594], ["Ga", 0.164, 0.2752, 0.0296], ["O", 0.5489, 0.0871, 0.0335], ["O", 0.1217, 0.1176, 0.072], ["Sc", 0.6093, 0.8127, 0.0562], ["O", 0.4659, 0.2315, 0.4586], ["O", 0.9114, 0.5033, 0.2278], ["O", 0.2494, 0.4456, 0.8005], ["O", 0.3797, 0.9043, 0.7757], ["O", 0.539, 0.6301, 0.5801], ["Ga", 0.1575, 0.0669, 0.2286], ["Sc", 0.4033, 0.6947, 0.4679], ["O", 0.6978, 0.9093, 0.4556], ["O", 0.044, 0.5679, 0.9811], ["O", 0.8542, 0.7434, 0.8107], ["Sc", 0.931, 0.6378, 0.6655], ["O", 0.3584, 0.5566, 0.3465], ["O", 0.523, 0.7351, 0.3442], ["Sc", 0.9147, 0.2284, 0.8792], ["Sc", 0.6757, 0.0689, 0.1622], ["O", 0.1228, 0.6228, 0.3294], ["O", 0.7987, 0.7007, 0.5578], ["O", 0.8068, 0.5455, 0.0262], ["O", 0.1986, 0.7895, 0.8865], ["O", 0.7401, 0.1567, 0.5132]]}, "run_times": ["r²SCAN and HSE06 on the channel in our DFT code, 2 runs (3 to 12 atoms): 24 to 45 s each on 16 vCPUs (AMD EPYC, Intel Xeon).", "melt, quench and vibrations of the glass with PET-MAD, 6 runs (115 atoms): 1,742 to 2,979 s each on 4 vCPUs (AMD EPYC, Intel Xeon).", "r²SCAN relaxation of the glass in our DFT code, 6 runs (115 atoms): 110 to 466 s each on 16 vCPUs (AMD EPYC, Intel Xeon).", "levels of the glass in our DFT code, once with HSE06 and twice with dielectric-dependent PBE0, 6 runs (115 atoms): 327 to 579 s each on 16 vCPUs (AMD EPYC).", "melt and quench of the film with PET-MAD, 16 runs (147 atoms): 1,223 to 2,974 s each on 4 vCPUs (AMD EPYC, Intel Xeon).", "relaxation of the sheet on the film with PET-MAD and D3, 16 runs (183 atoms): 375 to 988 s each on 4 vCPUs (AMD EPYC, Intel Xeon).", "r²SCAN+rVV10 relaxation of the stack in our DFT code, 16 runs (183 atoms): 73 to 356 s each on 16 vCPUs (AMD EPYC, Intel Xeon)."]}